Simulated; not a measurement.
{"step": "MoCl4* + B* → MoCl3* + BCl*", "face": "Mo(110)", "about": "Part of a network of reactions for the thermal atomic layer deposition of Mo on itself. The slab was cut from the crystal at rev-vdW-DF2's lattice (a = 3.149 Å), and is 6.7 Å thick, with its lowest 50% of atoms held. In rev-vdW-DF2's tests of this slab with Cl, CO and an adatom, a finer k-mesh than the energies' moved an energy of adsorption by up to 0.03 eV (1.5%), a wider cell (where the site was the same) by 0.02 eV (0.8%), and more held layers by 0.02 eV (0.9%), where the percentages are of those energies' mean size. ", "method": "Plane-wave PAW DFT in our DFT code. rev-vdW-DF2 made the structures and vibrations, from starts that learned potentials proposed, and r²SCAN+rVV10, optB88-vdW and RPBE are single points on those structures. optB88-vdW is close kin to rev-vdW-DF2, so their agreement shows little, and RPBE has no dispersion, so it binds large fragments too weakly. A star marks what is adsorbed. Each fragment is alone in its cell on a clean face, where a film that grows is crowded and rough. Energies are electronic, with no zero-point energy unless they say so. The slab is Mo64, with its lowest 32 atoms held, in a cell of 1.12 nm² by 22.5 Å, with a dipole correction. Its k-mesh is 2×2 shifted for structures and 3×3 for energies, which are extrapolated from a Gaussian smearing of 0.2 eV. Each energy had a search for lower electronic states. rev-vdW-DF2's also tested for a magnet, and the other methods have spin only where it found one. Wavenumbers are with the slab held still, so by the reduced mass the stretch of a bond to one of its atoms is too low, by up to about half where that atom is much the lighter. Reactants and products are each at their lowest found, and apart, from runs that aren't among those timed here. For a metal complex that any cycle doses, a whole silane, H2, O2, O3 and N2O, that is only among the forms in which it lands from the gas. Atoms count as bonded within 1.22 times the sum of their covalent radii plus 0.1 Å, and hollows of different stacking aren't told apart.", "search": "The learned potential PET-MAD began 36 scans and 80 guesses with the bonds half made, and refined the lowest, which it also tried at 24 other places. Another learned potential climbed from 32 copies of the lowest tops. DFT tried 3 of the lowest paths, and a lower one may exist. Moves between sites and conformers are taken to be faster than the step. One calculator jumped between all these structures, which is the likely cause of any warning on its trajectory's energy.", "known_errors": ["Against 15 barriers of small molecules on Ru, Rh, Ir and NiAl, derived from measurements (three are those of functionals that match molecular beams, one of them RPBE), the mean absolute error was 0.41 eV (46% of the mean size) in rev-vdW-DF2, 0.50 (55%) in r²SCAN+rVV10, 0.35 (39%) in optB88-vdW and 0.16 (18%) in RPBE. On average rev-vdW-DF2 put the 7 from the gas 0.56 eV (77%) too low, the 5 splittings on the surface 0.29 eV (31%) too low and the 3 recombinations 0.28 eV (22%) too high. In rev-vdW-DF2, 29 differences between them of over 0.2 eV (0.87 on average) were 58% off, and 86% had the right sign. So rev-vdW-DF2 missed our pass mark (0.2 eV and 25%, with differences under 50% off and 85% right in sign). RPBE met it. Trends between faces are barely tested. No measured case had a halogen, a precursor or a large ligand, or was on Mo or a silicide.", "In all 26 whole reactions that were checked against tabulated enthalpies (of metal halides, carbonyls and RuO₄), all four methods put the way from the gaseous precursor to the film too far uphill, by a mean 1.6 to 1.9 eV a molecule (47% to 57% of the mean size). Their spread doesn't show this error, and how it's shared among the steps is unknown.", "A random 162 steps were searched again on PET-MAD alone, about three times as hard and from another seed. In rev-vdW-DF2 its top was over 0.1 eV lower (about 14% of a typical barrier) in 24, and that much higher in 11. Only 10 of the lower ones were converged saddles that lead to the products, and those were at most 0.5 eV lower.", "As a test of the program alone, VASP made r²SCAN+rVV10 single points on the same structures for 1099 steps of smaller fragments without spin. Its barriers differed from our DFT code's by a mean 0.004 eV (0.6% of their mean size), and by at most 0.03."], "outcome": "The top is a saddle that was converged on DFT's forces, with a negative curvature along its mode. DFT relaxations from its two sides gave the structures before and after it. Those could stop at 0.05 eV/Å, so either may be a shelf and no true minimum.", "top_above_the_reactants_eV": {"rev-vdW-DF2": 0.99, "r²SCAN+rVV10": 1.1, "optB88-vdW": 1.01, "RPBE": 0.92, "range": "0.18 eV, 18% of their mean size (0.11 eV without RPBE)"}, "reaction_energy_eV": {"rev-vdW-DF2": 0.94, "r²SCAN+rVV10": 1.12, "optB88-vdW": 0.92, "RPBE": 0.46, "range": "0.66 eV, 77% of their mean size (0.20 eV without RPBE)", "signs": "agree"}, "rates": {"about": "By transition-state theory, at kT/h over the highest in free energy of the top and the two sides, with no tunnelling, diffusion or count of equivalent paths. Where two fragments meet, a constant is per site, and is to be multiplied by both coverages. The adsorbate's atoms vibrate harmonically on a rigid slab, with imaginary modes and those under 50 cm⁻¹ raised to that, which understates the entropy of what is loosely bound.", "°C": [200, 300, 400], "forward": {"rev-vdW-DF2_zero_point_change_to_the_top_eV": -0.02, "rev-vdW-DF2_prefactor_over_the_top_at_300_°C_per_s": "1.2e+13", "log10_rate_constant_per_s": {"rev-vdW-DF2": [2.7, 4.5, 5.8], "r²SCAN+rVV10": [1.6, 3.6, 5.0], "optB88-vdW": [2.4, 4.3, 5.6], "RPBE": [3.5, 5.2, 6.4], "range": [1.9, 1.6, 1.4], "range_without_RPBE": [1.1, 0.9, 0.8]}}, "backward": {"rev-vdW-DF2_zero_point_change_to_the_top_eV": -0.01, "rev-vdW-DF2_prefactor_over_the_top_at_300_°C_per_s": "1.8e+12", "log10_rate_constant_per_s": {"rev-vdW-DF2": [11.8, 11.9, 12.0], "r²SCAN+rVV10": [12.6, 12.5, 12.5], "optB88-vdW": [11.3, 11.5, 11.6], "RPBE": [7.5, 8.3, 8.9], "range": [5.1, 4.2, 3.6], "range_without_RPBE": [1.3, 1.0, 0.9]}}}, "in_rev-vdW-DF2": {"apart": {"MoCl4*": "Mo to 4 Mo; Cl to 1 Mo (×2); Cl to 3 Mo (×2)", "B*": "B to 4 Mo", "MoCl3*": "Mo to 3 Mo; Cl to 2 Mo (×2)", "BCl*": "B to 4 Mo"}, "along_the_path": {"before": {"eV_against_the_top_on_the_structures_mesh": -0.81, "parting_Mo1–Cl2_Å": 2.41, "forming_Cl2–B6_Å": 3.3, "bonded": "Mo to 4 Mo; Cl to 1 Mo (×2); Cl to 3 Mo (×2); B to 5 Mo"}, "top": {"eV_against_the_top_on_the_structures_mesh": 0.0, "parting_Mo1–Cl2_Å": 3.39, "forming_Cl2–B6_Å": 1.85, "bonded": "Mo to 4 Mo; Cl to 1 Mo (×2); Cl to 3 Mo (×2); B to 4 Mo"}, "after": {"eV_against_the_top_on_the_structures_mesh": -0.92, "parting_Mo1–Cl2_Å": 5.06, "forming_Cl2–B6_Å": 1.78, "bonded": "Mo to 3 Mo; Cl to 3 Mo (×2); Cl to 2 Mo; B to 4 Mo"}}, "at_the_top": {"bonds_to_the_slab_Å": {"Mo1–Mo(s)": [2.4, 2.44, 3.0, 3.41], "Cl2–Mo(s)": [2.88], "Cl3–Mo(s)": [2.5], "Cl4–Mo(s)": [2.52, 2.67, 2.77], "Cl5–Mo(s)": [2.53, 2.75, 2.79], "B6–Mo(s)": [2.17, 2.18, 2.41, 2.62]}, "own_bonds_Å": {"Mo1–Cl3": 2.46, "Mo1–Cl4": 2.65, "Mo1–Cl5": 2.62, "Cl2–B6": 1.85}, "bader_charge_e": -1.92, "bader_charges_e": {"Mo1": 0.62, "Cl2": -0.67, "Cl3": -0.58, "Cl4": -0.59, "Cl5": -0.6, "B6": -0.1}, "work_function_eV": {"clean": 4.84, "with_it": 4.64}, "d_band_centre_of_the_bonded_atoms_when_clean_eV": -0.21, "largest_move_of_a_slab_atom_Å": 0.19, "wavenumbers_cm-1": "51i 44 56 69 89 97 112 134 169 170 178 202 233 243 264 379 448 657", "structure_Å": "Mo1 0.00 0.00 1.98; Cl2 -0.24 3.27 2.85; Cl3 -0.47 -2.31 2.68; Cl4 -2.50 0.87 2.08; Cl5 2.55 -0.60 2.14; B6 -1.14 3.99 1.40; Mo(s) 1.45 0.25 0.03; Mo(s) 0.53 2.81 0.11; Mo(s) -1.30 0.18 -0.03; Mo(s) -0.35 -2.37 0.18; Mo(s) -4.09 0.24 0.02; Mo(s) -2.31 2.74 0.04; Mo(s) 2.41 -2.35 0.02; Mo(s) 4.23 0.18 0.05; Mo(s) -0.33 5.42 -0.01; Mo(s) -3.03 5.29 0.14"}}, "notes": ["Past the top further bonds part, to give MoCl2* + BCl* + Cl*, so the path doesn't end at the equation's products, and any backward rate follows only from detailed balance."], "run_times": ["a search for a fragment's poses with the learned potential PET-MAD (69 atoms): 373 s on 16 vCPUs (AMD EPYC).", "a search for a step's saddles with the learned potential PET-MAD (70 atoms): 2,347 s on 16 vCPUs (AMD EPYC).", "rev-vdW-DF2 search for a saddle and its ends in our DFT code, with the learned potential PET-MAD choosing the steps (70 atoms): 2,262 s on 16 vCPUs (AMD EPYC).", "rev-vdW-DF2 relaxation of a slab in our DFT code (64 atoms): 29 s on 16 vCPUs (AMD EPYC).", "rev-vdW-DF2 single point on a slab in our DFT code, with a search for lower electronic states, 3 runs (64 to 70 atoms): 19 to 390 s each on 16 vCPUs (AMD EPYC).", "r²SCAN+rVV10 single point on a slab in our DFT code, with a search for lower electronic states, 2 runs (64 to 70 atoms): 123 to 184 s each on 16 vCPUs (AMD EPYC).", "optB88-vdW single point on a slab in our DFT code, with a search for lower electronic states, 2 runs (64 to 70 atoms): 37 to 67 s each on 16 vCPUs (AMD EPYC).", "RPBE single point on a slab in our DFT code, with a search for lower electronic states, 2 runs (64 to 70 atoms): 32 to 66 s each on 16 vCPUs (AMD EPYC).", "searches for saddles and their ends with a learned potential, and not DFT (70 atoms): 20 s on one shared H100.", "rev-vdW-DF2 force constants of an adsorbate by finite differences in our DFT code (70 atoms): 639 s on 16 vCPUs (AMD EPYC)."]}